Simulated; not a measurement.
{"formula": "Ca2Cu4AuAs3", "space_group": "P-4m2", "property": "band gap", "method": {"name": "HSE06, without phonons or spin–orbit coupling, but for the values that name the coupling", "program": "dft", "known_error": "In our tests HSE06 closed several narrow gaps, of up to 0.3 eV, and an optical one of 0.75 eV. A zero can also be false where the real crystal has a lower symmetry."}, "values": {"band_gap_eV": 0.0, "band_gap_with_spin_orbit_eV": 0.0}, "structure": {"cell": {"a": 4.134, "c": 10.348}, "sites": [["Ca", "2g", 0, 0.5, 0.2434], ["Cu", "1a", 0, 0, 0], ["Cu", "1b", 0.5, 0.5, 0], ["Cu", "2g", 0, 0.5, 0.6417], ["Au", "1c", 0.5, 0.5, 0.5], ["As", "1d", 0, 0, 0.5], ["As", "2g", 0, 0.5, 0.8661]], "relaxed_in": "r²SCAN", "starting_structure": "a calculated one from the Alexandria database"}, "ground_state": {"method": "r²SCAN", "program": "dft", "energy_above_hull_meV_per_atom": 48, "band_gap_eV": 0.0, "band_gap_with_spin_orbit_eV": 0.0, "magnetic_order": "none"}, "notes_on_the_results": {"notes": ["When HSE06 is made self-consistent with spin–orbit coupling, there is still no gap."]}, "run_times": {"this_property": ["HSE06 single point with band energies (10 atoms, 147 k-points, bands at 6 k-points): 43 s on 16 vCPUs (AMD EPYC).", "r²SCAN+SOC single point with band energies (10 atoms, 144 k-points, with a search for the band edges over many further k-points): 43 s on 16 vCPUs (AMD EPYC).", "HSE06+SOC single point with band energies (10 atoms, 147 k-points, bands at 2 k-points): 4.0 min on 32 vCPUs (AMD EPYC).", "Together these used 2.5 vCPU-hours."]}}